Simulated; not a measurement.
{"formula": "Zr5Fe4Ag", "space_group": "P4/mmm", "property": "magnetocrystalline anisotropy and orbital moments", "method": {"name": "r²SCAN with spin–orbit coupling, in the projected form, by second variation, summed by tetrahedra", "program": "dft", "known_error": "On 20 ferromagnetic metals in our tests, given their measured structures and orders, it had the measured easy direction for 16 and the anisotropy constant within a factor of two for 10, but another order can reverse its sign. r²SCAN has no unique form for spins that can tilt. On 60 random magnets with small cells, in the DFT code but with smearing, older PAW data and coarser k-meshes, the spin–orbit part in its multicollinear form, which we trust less, differed from the projected form's by a median of 21%, and had the other sign for 6. In the projected form, second variation came within 10% of self-consistent runs for 56 of the 58 of those that had both."}, "notes": ["The anisotropy is for 0 K, and includes the dipolar energy. We haven't tested the orbital moments against measurements.", "The remaining notes are on the crystal's structure and ground state.", "r²SCAN puts the magnetic metals Cr, Fe and Co too low in energy beside many of their compounds, so one that has been made can seem unstable, most of all where that element is among its competing phases.", "r²SCAN can give a metal moments that are too large, or that the real one lacks, and can choose the wrong order."], "caution": "The crystal's structure or ground state is in some doubt; see the notes after the results.", "values": {"anisotropy_constant_MJ_per_m3": 0.036, "anisotropy_energy_meV_per_magnetic_atom": 0.0096, "easy_axis": "c", "direction_is_clear_of_the_k_point_error": true, "orbital_moments_μB": {"spins along c": {"Zr3": -0.016, "Fe1": 0.025, "Fe2": 0.035}, "spins along a": {"Zr3": -0.013, "Fe1": 0.024, "Fe2": 0.031}}}, "structure": {"cell": {"a": 3.205, "c": 16.629}, "sites": [["Zr", "1a", 0, 0, 0], ["Zr", "2g", 0, 0, 0.189], ["Zr", "2g", 0, 0, 0.3785], ["Fe", "2h", 0.5, 0.5, 0.0949], ["Fe", "2h", 0.5, 0.5, 0.2873], ["Ag", "1d", 0.5, 0.5, 0.5]], "relaxed_in": "r²SCAN", "starting_structure": "a guess, made by putting other elements into a known structure and scaling its cell"}, "ground_state": {"method": "r²SCAN", "program": "dft", "energy_above_hull_meV_per_atom": 111, "magnetic_order": "antiferromagnetic", "kind_of_order_is_decided_in_this_method": false}, "notes_on_the_results": {"notes": ["In the calculated order, spins are opposed in all of the Fe1–Fe1 pairs at 3.16 Å and in all of the Fe1–Fe2 pairs at 3.20 Å. An element's sites are numbered as they come in the structure. The real crystal's pattern can be another.", "Spin–orbit coupling is added to the collinear state by second variation. In r²SCAN the spin moments within atomic spheres are Zr3 ±0.30, Fe1 ±1.49, Fe2 ±1.74 μB.", "The easy axis is c. Spins at right angles to it, along a, cost 0.0096 meV per magnetic atom more, so K = 0.0359 MJ/m³, to within about 0.0141 from the k-points and how they are summed.", "In meV per magnetic atom, the energy along a less that along c is made of +0.0293 from spin–orbit coupling in second variation with smearing, −0.0036 from removing the smearing and −0.0162 from the dipolar fields between the atoms (without a sample's shape). Half the change in each element's spin–orbit energy is Zr +0.0485, Fe −0.0088, Ag −0.0071. That splits what two elements cause together equally between them, and would add up to the first part if second order were exact.", "Orbital moments are means over a site's atoms, projected on orthogonalised (Löwdin) atomic orbitals, in second variation, and positive where parallel to the atom's spin.", "The dipolar part is summed over the spin density of the run without spin–orbit coupling. It leaves out each atom's field on itself, taking an atom to be all the points that lie nearest to it. With touching spheres as the atoms, it would be −0.0144 meV per magnetic atom, in place of −0.0162.", "In its projected form, r²SCAN sees the spin density only along the direction that is being tested, so a tilt of the spins away from that direction has no exchange field.", "The finest k-mesh has 7,776 points. The directions' energies are summed on it by tetrahedra, which have no smearing but converge more slowly with the k-mesh. The density, the spin and orbital moments and the elements' shares have a Gaussian smearing of 0.1 eV. The PAW data and the cutoff, of 561 eV, are the defaults of the DFT code.", "The remaining notes are on the crystal's structure and ground state.", "The magnetic order is undecided, since the lowest states are too close to rank with confidence."]}, "run_times": {"this_property": ["r²SCAN single point (10 atoms, 288 k-points, spin-polarised): 63 s on 4 vCPUs (Intel Xeon).", "NumPy and SciPy, dipolar sum over the spin density: 7 s on 4 vCPUs (Intel Xeon).", "r²SCAN single point with force-theorem magnetic anisotropy, continued from the converged state, 2 runs (10 atoms, 288 k-points, spin-polarised): 7.8 min (2,304-point k-mesh for the non-self-consistent bands) and 19 min (7,776-point k-mesh for the non-self-consistent bands) on 4 vCPUs (Intel Xeon).", "Together these used 1.9 vCPU-hours."]}}